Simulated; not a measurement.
{"formula": "Rb3KCr2Cl9", "space_group": "P-3m1", "property": "band gap", "method": {"name": "HSE06, without phonons or spin–orbit coupling", "program": "dft", "known_error": "In our tests on 44 magnetic insulators of 3d metals, HSE06 missed the measured gap, mostly an edge of absorption, by 0.7 eV on average, and was usually too wide."}, "notes": ["HSE06 can hold up moments and open a false gap in a compound that is really a metal, as many with one d electron or a mixed valence are.", "The remaining notes are on the crystal's structure and ground state.", "r²SCAN+U+rVV10 can choose the wrong magnetic order, or give one to a crystal that really has none."], "caution": "The crystal's structure or ground state is in some doubt; see the notes after the results.", "values": {"band_gap_eV": 0.55, "gap_type": "direct", "valence_top_at": "L", "conduction_bottom_at": "L", "least_direct_gap_eV": 0.55, "sizes_of_the_largest_moments_within_atomic_spheres_μB": {"Cr": 3.11}}, "structure": {"cell": {"a": 7.09, "c": 9.46}, "sites": [["Rb", "1a", 0, 0, 0], ["Rb", "2d", "1/3", "2/3", 0.3003], ["K", "1b", 0, 0, 0.5], ["Cr", "2d", "1/3", "2/3", 0.848], ["Cl", "3e", 0.5, 0, 0], ["Cl", "6i", 0.1747, 0.8253, 0.7083]], "relaxed_in": "r²SCAN+U+rVV10 (U = 1 eV on Cr)", "starting_structure": "a calculated one from the Alexandria database"}, "ground_state": {"method": "r²SCAN+U+rVV10", "program": "dft", "energy_above_hull_meV_per_atom": 48, "band_gap_eV": 0.32, "magnetic_order": "ferromagnetic", "kind_of_order_is_decided_in_this_method": false}, "notes_on_the_results": {"notes": ["Both edges belong to the majority spin.", "The remaining notes are on the crystal's structure and ground state.", "The magnetic order is undecided, since the lowest states are too close to rank with confidence.", "In its magnetic order, a distortion strains the crystal by up to 1.2% and shifts atoms by up to 0.04 Å, which is averaged out in the structure that is given."]}, "run_times": {"this_property": ["HSE06 single point with band energies (15 atoms, 18 k-points, bands at 6 k-points, spin-polarised): 46 s on 16 vCPUs (Intel Xeon).", "PBEsol+U single point (15 atoms, 9 k-points, spin-polarised): 8 s on 4 vCPUs (Intel Xeon).", "HSE06 single point (15 atoms, 18 k-points, spin-polarised): 23 s on 16 vCPUs (AMD EPYC).", "Together these used 19 vCPU-minutes."]}}